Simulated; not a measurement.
{"formula": "LaInO3", "space_group": "Pnma", "property": "band gap under pressure", "method": {"name": "r²SCAN, from cells of slightly less and more volume with the shape and atoms relaxed, at 0 K", "program": "dft", "known_error": "In our tests of r²SCAN on nine mostly stiff crystals without moments, the gap's dE/d ln V was on average 1.0 eV from the measured one and its dE/dP 7 meV per GPa, though a soft crystal's error per GPa can be many times that."}, "notes": ["The remaining notes are on the crystal's structure and ground state.", "The gap in r²SCAN is typically 20 to 30% too narrow, by our tests."], "caution": "The crystal's structure or ground state is in some doubt; see the notes after the results.", "structure": {"cell": {"a": 5.949, "b": 8.252, "c": 5.734}, "sites": [["La", "4c", 0.0533, 0.25, 0.4845], ["In", "4a", 0, 0, 0], ["O", "4c", 0.4552, 0.25, 0.6129], ["O", "8d", 0.1984, 0.5598, 0.6961]], "relaxed_in": "r²SCAN", "starting_structure": "a measured one from the Crystallography Open Database"}, "values": {"gap_slope_with_pressure_meV_per_GPa": 45.9, "gap_slope_with_log_volume_eV": -7.28, "least_direct_gap_slope_with_log_volume_eV": -7.28, "hydrostatic_bulk_modulus_GPa": 159}, "ground_state": {"method": "r²SCAN", "program": "dft", "energy_above_hull_meV_per_atom": 0, "band_gap_eV": 3.5, "magnetic_order": "none"}, "notes_on_the_results": {"notes": ["With 2% less and more volume (steps of 0.02 in ln V), and the shape and atoms relaxed, the pressure changes by +3.32 and −3.02 GPa, which is a bulk modulus of 159 GPa. Each 1% of volume changes a by 0.29%, b by 0.41% and c by 0.30%.", "The r²SCAN gap changes by +147 meV when squeezed and by −144 meV when stretched, so dE/d ln V is −7.28 eV and dE/dP is 45.9 meV per GPa.", "The gap stays direct, so the least direct gap has nearly the same slope.", "The remaining notes are on the crystal's structure and ground state.", "Only estimates put some other structures of this formula higher, so one may still be lower. They rest partly on a stored DFT result in the DFT code's r²SCAN, and partly on structures that a learned potential relaxed, and DFT didn't."]}, "run_times": {"this_property": ["r²SCAN relaxation in a fixed cell, 8 runs (20 atoms, 150 k-points): from 13 s (2 steps) to 57 s (6 steps) on 16 vCPUs, summing to 3.6 min.", "r²SCAN single point with band energies, 3 runs (20 atoms, 36 k-points, bands at 47 k-points): 13 to 18 s each on 16 vCPUs (Intel Xeon), summing to 47 s.", "Together these used 70 vCPU-minutes."]}}